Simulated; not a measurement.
{"material": "amorphous Hf₀.₈Sr₀.₂O₁.₅₄N₀.₁₇ on GaN", "family": "amorphous insulators on GaN and silicon carbide", "design": {"channel": "GaN", "host": "Hf", "guest": "Sr", "share": 0.2, "nitrogen": 0.1}, "what": "one cell of amorphous Hf₀.₈Sr₀.₂O₁.₅₄N₀.₁₇", "formula": "Hf28Sr7N6O54", "method": "Quenched from the melt with the learned potential PET-MAD, which also gave the vibrations, and relaxed with its cell in r²SCAN (our DFT code). The gap with vibrations is from one snapshot, so its difference from the gap at rest is noisy. A gap is at Γ. It passes over one filled level for every 20 anions, and up to as many empty ones that are spread over fewer than ten atoms. The optical permittivity is from r²SCAN in VASP.", "check_against_measurements": {"summary": "Barriers for holes were compared with 18 photoemission values from three groups, mostly of simple oxides on GaN. A change of insulator within one group's values was 0.63 eV off, against 1.03 eV for predicting no change, but among the metal oxides alone it was hardly better than predicting no change. Barriers for electrons failed the same check (1.6 eV off, no better than no change), and oxynitrides, the interface's own dipole and the other properties are unchecked.", "properties": {"barrier for holes": {"bar": "missed, with an error in a change of 0.63 eV, where 0.5 was allowed and predicting no change gives 1.03", "least_change_taken_as_resolved": "0.65 eV"}}, "failed": {"barrier for electrons": "an error in a change of 1.63 eV, against a bar of 0.50 and 1.60 for predicting no change"}}, "known_limit": "Against 12 measured cases on GaN and SiC, ten of this method's conduction edges were within about 0.8 eV, as often high as low. MgO's was about 3 eV too low, and that of an oxide of Al and Ti 1.5 eV too high. So a change in the barrier for electrons between insulators was no better than predicting none.", "caveats": ["By our own rule, a cell is partly crystallised if its cations' strongest Bragg peak is over half a perfect crystal's. Glassy ones have 0.15 to 0.4 of it, and some lie between.", "The hybrid's gaps of these glasses can miss those of real films by about 2 eV either way. Silica's is 9.9 eV against a measured 8.9 (Afanas'ev and Stesmans, 2000), and MgO's barriers on GaN are 2.3 eV for holes and 0.1 for electrons, against a measured 1.2 and 2.8 (Supardan and colleagues, 2019)."], "quench_ps": 13.8, "partly_crystallised": false, "density_g_cm3": 7.827, "optical_permittivity_zz": 4.005, "gap_ev": {"r2scan": 4.106, "hse06": 4.487, "dielectric_dependent_pbe0": 5.232, "dielectric_dependent_pbe0_with_vibrations": 5.391}, "cations": {"Hf": {"anions_around": 5.857, "median_bond_angstrom": 2.089}, "Sr": {"anions_around": 6.857, "median_bond_angstrom": 2.603}}, "largest_force_left_ev_angstrom": 0.048, "structure_from_learned_potential": {"lattice_angstrom": [[11.17, 0.0, 0.0], [0.0, 11.17, 0.0], [0.0, 0.0, 11.17]], "sites_fractional": [["Hf", 0.7126, 0.3596, 0.5528], ["O", 0.4243, 0.4395, 0.3984], ["Hf", 0.324, 0.4834, 0.2642], ["Hf", 0.554, 0.7523, 0.3371], ["O", 0.8005, 0.2172, 0.1778], ["Hf", 0.5188, 0.802, 0.8761], ["Hf", 0.9057, 0.5557, 0.7012], ["O", 0.3704, 0.5006, 0.7928], ["O", 0.9879, 0.3371, 0.2608], ["O", 0.6651, 0.9785, 0.5945], ["O", 0.2986, 0.3117, 0.2081], ["O", 0.986, 0.0988, 0.9735], ["O", 0.6385, 0.6367, 0.2308], ["Hf", 0.9486, 0.1596, 0.2963], ["O", 0.1596, 0.7801, 0.3564], ["Hf", 0.9731, 0.8402, 0.6637], ["O", 0.3411, 0.1202, 0.0836], ["Hf", 0.3097, 0.5345, 0.9779], ["O", 0.7819, 0.2188, 0.908], ["N", 0.738, 0.3749, 0.3685], ["O", 0.7787, 0.0857, 0.3706], ["Sr", 0.2817, 0.8141, 0.145], ["O", 0.6756, 0.8847, 0.8204], ["Hf", 0.0247, 0.5496, 0.9897], ["Hf", 0.6641, 0.8004, 0.6245], ["Sr", 0.6215, 0.1089, 0.7896], ["O", 0.8324, 0.8993, 0.0251], ["Hf", 0.6647, 0.2199, 0.3173], ["N", 0.1886, 0.5601, 0.1228], ["N", 0.5785, 0.4239, 0.935], ["O", 0.7771, 0.2143, 0.6372], ["Hf", 0.5172, 0.0098, 0.1471], ["O", 0.9808, 0.8424, 0.8554], ["O", 0.3791, 0.9789, 0.272], ["Hf", 0.2038, 0.5368, 0.704], ["O", 0.5539, 0.423, 0.6167], ["N", 0.2584, 0.3724, 0.6291], ["N", 0.2891, 0.3547, 0.9601], ["O", 0.9461, 0.0192, 0.6886], ["Hf", 0.3247, 0.2841, 0.785], ["O", 0.9274, 0.0171, 0.1841], ["O", 0.7452, 0.4632, 0.0981], ["Hf", 0.5934, 0.5688, 0.0736], ["O", 0.6127, 0.8962, 0.2496], ["O", 0.1971, 0.934, 0.9803], ["Hf", 0.4099, 0.3193, 0.528], ["O", 0.4429, 0.907, 0.0219], ["O", 0.195, 0.548, 0.3772], ["Sr", 0.4482, 0.0223, 0.5404], ["O", 0.0436, 0.6709, 0.6528], ["O", 0.9634, 0.3877, 0.9692], ["O", 0.1685, 0.594, 0.8778], ["Hf", 0.0229, 0.9234, 0.0195], ["O", 0.1247, 0.1266, 0.2556], ["O", 0.8899, 0.6124, 0.8867], ["O", 0.3921, 0.6669, 0.2882], ["O", 0.0541, 0.7948, 0.1421], ["Hf", 0.4313, 0.2901, 0.0505], ["O", 0.4502, 0.1858, 0.9013], ["Hf", 0.7634, 0.3921, 0.9311], ["O", 0.4379, 0.6659, 0.9814], ["O", 0.9464, 0.572, 0.3559], ["O", 0.2787, 0.6591, 0.608], ["O", 0.4386, 0.8114, 0.4718], ["Hf", 0.8363, 0.0633, 0.548], ["Sr", 0.8358, 0.8487, 0.2911], ["O", 0.5794, 0.2254, 0.4748], ["Hf", 0.8138, 0.0945, 0.0474], ["Sr", 0.12, 0.2612, 0.0702], ["O", 0.642, 0.0567, 0.029], ["Hf", 0.5515, 0.5164, 0.7691], ["O", 0.0375, 0.442, 0.7239], ["Hf", 0.3298, 0.033, 0.9136], ["Hf", 0.2919, 0.7062, 0.4427], ["O", 0.441, 0.4747, 0.1215], ["O", 0.7449, 0.4673, 0.7642], ["Hf", 0.2967, 0.139, 0.2735], ["N", 0.5556, 0.6942, 0.7288], ["O", 0.822, 0.7435, 0.6985], ["O", 0.858, 0.4653, 0.5594], ["O", 0.9704, 0.1712, 0.4734], ["O", 0.3307, 0.1808, 0.441], ["O", 0.9386, 0.5902, 0.137], ["Sr", 0.9898, 0.2084, 0.7827], ["O", 0.6807, 0.7404, 0.4594], ["O", 0.2168, 0.1471, 0.8223], ["O", 0.662, 0.7045, 0.9745], ["Hf", 0.8048, 0.7825, 0.8965], ["Hf", 0.0766, 0.6447, 0.2557], ["Hf", 0.8537, 0.4574, 0.2508], ["O", 0.4412, 0.2038, 0.6727], ["O", 0.5227, 0.1926, 0.2051], ["O", 0.4276, 0.9399, 0.7913], ["O", 0.8989, 0.8871, 0.5076], ["Sr", 0.0561, 0.3899, 0.4774]]}, "structure_after_r2scan": {"lattice_angstrom": [[11.203, 0.179, -0.012], [0.179, 10.881, 0.101], [-0.012, 0.101, 11.42]], "sites_fractional": [["Hf", 0.7116, 0.3688, 0.5489], ["O", 0.3921, 0.4804, 0.4173], ["Hf", 0.32, 0.4865, 0.2479], ["Hf", 0.5624, 0.7327, 0.3347], ["O", 0.7883, 0.2152, 0.1835], ["Hf", 0.5237, 0.806, 0.8727], ["Hf", 0.9016, 0.5503, 0.6925], ["O", 0.3696, 0.4991, 0.7887], ["O", 0.9684, 0.3516, 0.2682], ["O", 0.6548, 0.9839, 0.5963], ["O", 0.3035, 0.3107, 0.2071], ["O", 0.9873, 0.1009, 0.978], ["O", 0.6595, 0.6091, 0.2354], ["Hf", 0.943, 0.1691, 0.296], ["O", 0.181, 0.7608, 0.35], ["Hf", 0.9739, 0.837, 0.6807], ["O", 0.3355, 0.1172, 0.0861], ["Hf", 0.3119, 0.5389, 0.9706], ["O", 0.7851, 0.2249, 0.908], ["N", 0.7335, 0.3766, 0.3686], ["O", 0.7786, 0.0824, 0.3773], ["Sr", 0.2799, 0.8183, 0.1571], ["O", 0.679, 0.8937, 0.8268], ["Hf", 0.0268, 0.5437, 0.9816], ["Hf", 0.6818, 0.8043, 0.6173], ["Sr", 0.6248, 0.1195, 0.7896], ["O", 0.8334, 0.9055, 0.0225], ["Hf", 0.6601, 0.2195, 0.3213], ["N", 0.1993, 0.566, 0.1165], ["N", 0.5921, 0.4405, 0.9245], ["O", 0.7736, 0.2167, 0.6351], ["Hf", 0.5206, 0.0005, 0.1503], ["O", 0.9817, 0.8298, 0.8641], ["O", 0.3836, 0.9754, 0.2739], ["Hf", 0.1981, 0.5421, 0.7027], ["O", 0.5501, 0.4371, 0.6063], ["N", 0.2547, 0.3745, 0.6299], ["N", 0.2915, 0.3546, 0.9601], ["O", 0.9585, 0.0217, 0.6844], ["Hf", 0.3255, 0.2879, 0.785], ["O", 0.931, 0.0234, 0.1839], ["O", 0.7516, 0.4604, 0.089], ["Hf", 0.594, 0.5639, 0.0679], ["O", 0.618, 0.8793, 0.2472], ["O", 0.1953, 0.9304, 0.9821], ["Hf", 0.4094, 0.3297, 0.5287], ["O", 0.447, 0.9059, 0.0223], ["O", 0.1772, 0.5251, 0.3577], ["Sr", 0.4354, 0.0091, 0.5566], ["O", 0.0432, 0.6666, 0.6517], ["O", 0.9764, 0.3774, 0.9655], ["O", 0.1672, 0.5971, 0.874], ["Hf", 0.0211, 0.9227, 0.0228], ["O", 0.1262, 0.1385, 0.2675], ["O", 0.8755, 0.59, 0.8882], ["O", 0.4072, 0.6601, 0.2655], ["O", 0.0542, 0.8018, 0.1529], ["Hf", 0.4288, 0.2793, 0.0522], ["O", 0.4494, 0.181, 0.9025], ["Hf", 0.7745, 0.406, 0.9209], ["O", 0.4453, 0.6618, 0.9662], ["O", 0.917, 0.6231, 0.3379], ["O", 0.271, 0.6651, 0.604], ["O", 0.4413, 0.7884, 0.4603], ["Hf", 0.8374, 0.0672, 0.5507], ["Sr", 0.8406, 0.8487, 0.3089], ["O", 0.5757, 0.2387, 0.4744], ["Hf", 0.8111, 0.1017, 0.0506], ["Sr", 0.1241, 0.2533, 0.073], ["O", 0.6386, 0.0677, 0.039], ["Hf", 0.5499, 0.5228, 0.7607], ["O", 0.0357, 0.4374, 0.7279], ["Hf", 0.3275, 0.03, 0.919], ["Hf", 0.3083, 0.6705, 0.4392], ["O", 0.4473, 0.4638, 0.1151], ["O", 0.7437, 0.4613, 0.743], ["Hf", 0.3006, 0.1395, 0.2812], ["N", 0.5674, 0.7037, 0.726], ["O", 0.8256, 0.7388, 0.7153], ["O", 0.866, 0.4669, 0.5479], ["O", 0.969, 0.1648, 0.4709], ["O", 0.3341, 0.187, 0.4433], ["O", 0.949, 0.58, 0.1281], ["Sr", 0.9955, 0.2082, 0.7902], ["O", 0.6835, 0.7295, 0.4621], ["O", 0.2177, 0.1498, 0.8238], ["O", 0.6621, 0.7148, 0.9885], ["Hf", 0.8014, 0.7813, 0.9034], ["Hf", 0.0728, 0.6429, 0.2522], ["Hf", 0.8277, 0.4888, 0.2536], ["O", 0.4452, 0.2119, 0.6739], ["O", 0.5157, 0.1851, 0.2153], ["O", 0.4191, 0.9398, 0.7917], ["O", 0.8703, 0.8757, 0.5352], ["Sr", 0.0631, 0.3738, 0.4766]]}, "run_times": ["r²SCAN and HSE06 on the channel's crystal in our DFT code (4 atoms): 11 s on 16 vCPUs (Intel Xeon).", "melt, quench and vibrations of the glass with PET-MAD, 6 runs (95 atoms): 1,537 to 1,838 s each on 4 vCPUs (AMD EPYC).", "r²SCAN relaxation of the glass in our DFT code, 6 runs (95 atoms): 210 to 334 s each on 16 vCPUs (AMD EPYC).", "levels of the glass in our DFT code, once with HSE06 and twice with dielectric-dependent PBE0, 6 runs (95 atoms): 499 to 830 s each on 16 vCPUs (AMD EPYC, Intel Xeon).", "melt and quench of the insulator on the channel with PET-MAD, 10 runs (285 atoms): 581 to 1,818 s each on 16 vCPUs (AMD EPYC, Intel Xeon).", "r²SCAN relaxation of the stack in our DFT code, 10 runs (375 atoms): 458 to 1,048 s each on 16 vCPUs (AMD EPYC)."]}